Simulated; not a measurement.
{"formula": "GaTaO4", "space_group": "C2/m", "property": "band gap under pressure", "method": {"name": "r²SCAN, from cells of slightly less and more volume with the shape and atoms relaxed, at 0 K", "program": "dft", "known_error": "In our tests of r²SCAN on nine mostly stiff crystals without moments, the gap's dE/d ln V was on average 1.0 eV from the measured one and its dE/dP 7 meV per GPa, though a soft crystal's error per GPa can be many times that."}, "notes": ["The slopes leave out spin–orbit coupling, which can change them.", "The remaining notes are on the crystal's structure and ground state.", "In a wide-gap oxide of Ti, V, Nb, Ta, Mo or W, the gap in r²SCAN is typically 0 to 15% below the measured edge of absorption, by our tests."], "caution": "The crystal's structure or ground state is in some doubt; see the notes after the results.", "values": {"gap_slope_with_pressure_meV_per_GPa": 11.2, "gap_slope_with_log_volume_eV": -2.1, "least_direct_gap_slope_with_log_volume_eV": -2.6, "hydrostatic_bulk_modulus_GPa": 188}, "structure": {"cell": {"a": 12.487, "b": 3.753, "c": 6.683, "beta": 106.94}, "sites": [["Ga", "4i", 0.0938, 0, 0.1951], ["Ta", "4i", 0.1911, 0, 0.769], ["O", "4i", 0.0647, 0, 0.8818], ["O", "4i", 0.1259, 0, 0.4925], ["O", "4i", 0.2722, 0, 0.1543], ["O", "4i", 0.3556, 0, 0.7932]], "relaxed_in": "r²SCAN", "starting_structure": "a calculated one from the Alexandria database"}, "ground_state": {"method": "r²SCAN", "program": "dft", "energy_above_hull_meV_per_atom": 58, "band_gap_eV": 4.27, "band_gap_with_spin_orbit_eV": 4.26, "magnetic_order": "none"}, "notes_on_the_results": {"notes": ["With 2% less and more volume (steps of 0.02 in ln V), and the shape and atoms relaxed, the pressure changes by +3.92 and −3.60 GPa, which is a bulk modulus of 188 GPa. Each 1% of volume changes a by 0.40%, b by 0.30% and c by 0.30%, and the angles too.", "The r²SCAN gap changes by +41 meV when squeezed and by −43 meV when stretched, so dE/d ln V is −2.10 eV and dE/dP is 11.2 meV per GPa.", "The least direct gap changes by +52 meV when squeezed and by −52 meV when stretched, so its dE/d ln V is −2.60 eV and its dE/dP is 13.8 meV per GPa.", "The remaining notes are on the crystal's structure and ground state.", "The crystal lies 58 meV per atom above another structure of this formula, one built by analogy with a form of InTaO₄, in space group P2/c."]}, "run_times": {"this_property": ["r²SCAN relaxation in a fixed cell, 9 runs (12 atoms, 240 k-points): from 12 s to 20 s (both of those: 5 steps) on 16 vCPUs (AMD EPYC), summing to 2.3 min.", "r²SCAN single point with band energies, 3 runs (12 atoms, 72 k-points, bands at 76 k-points): 15 to 18 s each on 4 vCPUs (AMD EPYC), summing to 50 s.", "Together these used 41 vCPU-minutes."]}}